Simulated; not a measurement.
{"formula": "NaBC6H3F5", "space_group": "P2_1", "property": "surface energy and band edges", "of": {"face": "(0 0 1)", "termination": "F, with F at 0.46 Å and C at 1.04 Å beneath it as cut"}, "method": {"name": "r²SCAN+rVV10 on a slab, with HSE06 for the band edges that are marked so", "program": "dft", "known_error": "In our tests on ten faces, ionisation energies were on average 0.4 eV off in HSE06 and 0.8 in r²SCAN, and up to 1.1 and 1.7 too low (MgO), and seven faces' affinities 0.3 and 0.4 eV off on average, and up to 0.9 and 1.2; the surface energy is untested."}, "notes": ["Layers, chains or molecules can stay where the learned potential left them, with forces under the limit, so the outer atoms' moves are unsure.", "The cut breaks no bond between nearest neighbours.", "The slab is bare and stoichiometric. A learned potential (PET-OMat) chose its cut and starting positions, from which r²SCAN+rVV10 relaxed it, with its middle held. A reconstruction may have been missed.", "The remaining notes are on the crystal's structure and ground state.", "The gap in r²SCAN+rVV10 is typically 20 to 30% too narrow, by our tests."], "structure": {"cell": {"a": 4.5, "b": 6.14, "c": 12.531, "beta": 89.49}, "sites": [["Na", "2a", 0.2062, 0, 0.4115], ["B", "2a", 0.2924, 0.2337, 0.5954], ["C", "2a", 0.2518, 0.8872, 0.7214], ["C", "2a", 0.3204, 0.5354, 0.1425], ["C", "2a", 0.3299, 0.7601, 0.8084], ["C", "2a", 0.3765, 0.088, 0.6976], ["C", "2a", 0.4109, 0.6548, 0.23], ["C", "2a", 0.451, 0.3344, 0.1234], ["H", "2a", 0.0505, 0.1804, 0.5605], ["H", "2a", 0.2872, 0.4265, 0.6193], ["H", "2a", 0.4818, 0.212, 0.5246], ["F", "2a", 0.0331, 0.8066, 0.6577], ["F", "2a", 0.1119, 0.6101, 0.0774], ["F", "2a", 0.1947, 0.5712, 0.8284], ["F", "2a", 0.2746, 0.8501, 0.2444], ["F", "2a", 0.3685, 0.2152, 0.0404]], "relaxed_in": "r²SCAN+rVV10", "starting_structure": "a measured one from the Crystallography Open Database", "slab": {"atoms": 64, "thickness_A": 25.1, "surface_cell": {"a": 4.5, "b": 6.14, "gamma": 90.0}}}, "values": {"surface_energy_J_per_m2": 0.096, "cleavage_energy_meV_per_A2": 12.0, "ionisation_energy_eV": 6.88, "electron_affinity_eV": 2.88, "ionisation_energy_hse06_eV": 7.47, "electron_affinity_hse06_eV": 2.48, "gap_at_face_eV": 4.0, "tensile_surface_stress_averaged_over_directions_N_per_m": 0.0, "outer_atoms_move_out_from_slab_middle_A": {"F": 0.04}}, "ground_state": {"method": "r²SCAN+rVV10", "program": "dft", "energy_above_hull_meV_per_atom": 727, "magnetic_order": "none"}, "notes_on_the_results": {"notes": ["The remaining notes are on the crystal's structure and ground state.", "Its volume ends 8% smaller than in the measured structure from which it began. The calculation leaves out thermal and zero-point expansion."]}, "run_times": {"this_property": ["The learned potential PET-OMat, first guess at the structure, which DFT may not use (32 atoms): 20 s on 4 vCPUs (AMD EPYC).", "The learned potential PET-OMat, screening and relaxations of candidate slabs, 4 runs: from 3.3 min (at most 128 atoms, 1 face) to 24 min (at most 128 atoms, 12 faces) on 16 vCPUs, summing to 37 min.", "r²SCAN+rVV10 relaxation in a fixed cell, 7 runs (cell with vacuum): from 17 s (32 atoms, 12 k-points, 7 steps) to 2.2 min (160 atoms, 6 k-points, 8 steps) on 16 vCPUs (AMD EPYC), summing to 8.2 min.", "r²SCAN+rVV10 single point, 12 runs: from 6 s (32 atoms, 40 k-points) to 65 s (160 atoms, 8 k-points, cell with vacuum) on 16 vCPUs, summing to 4.5 min.", "r²SCAN+rVV10 single point (32 atoms, 6 k-points, cell with vacuum): 22 s on 4 vCPUs (Intel Xeon).", "r²SCAN+rVV10 single point with band energies, 4 runs: from 9 s (32 atoms, 30 k-points, bands at 1 k-point) to 2.0 min (160 atoms, 8 k-points, bands at 14 k-points, cell with vacuum) on 16 vCPUs (AMD EPYC), summing to 4.2 min.", "r²SCAN+rVV10 single point with band energies (32 atoms, 18 k-points, bands at 1 k-point): 22 s on 4 vCPUs (Intel Xeon).", "HSE06 single point with band energies (32 atoms, 18 k-points, bands at 2 k-points): 29 s on 16 vCPUs (AMD EPYC).", "HSE06 single point, 3 runs (cell with vacuum): from 20 s (32 atoms, 6 k-points) to 36 s (96 atoms, 2 k-points) on 16 vCPUs (AMD EPYC), summing to 88 s.", "Together these used 15 vCPU-hours.", "These runs were for 4 cuts of its faces together."]}}